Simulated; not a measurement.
{"formula": "Sc2Cu2In", "space_group": "P4/mbm", "property": "orbital make-up of the electronic states", "method": {"name": "r²SCAN, with Löwdin's projections of the states", "program": "our DFT code", "known_error": "In our tests on 61 crystals, our DFT code and VASP agreed within 0.05 eV on a centre and 1 point on a share nine times in ten, but another choice of orbitals often changes a share by 10 to 60% of itself, and typically moves a centre by 0.1 eV, or by 0.3 for an early metal's d and 0.7 for a metal's p."}, "notes": ["Our DFT code projects the states on free atoms' orbitals, made orthogonal by Löwdin's method, and our own script averages over energy, so counts and shares are approximate.", "A shell's centre is the mean energy of the middle 80% of its filled states, over all its element's atoms, and its marks are the means around their 10% and 90% points. Its count includes its share of the bonds, so a formally empty shell has one too.", "Energies are from the Fermi level, and states are counted down to −12 eV, or −17 for Sc 3d, In 5s and In 5p. A shell may have gaps between its marks, so its centre is a mean and needn't be a level. Weight in a distant band can pull a mark far out, and the centre too.", "Densities of states are of both spins, and are converged to about 5%, except beside narrow peaks and in dips. Those at the Fermi level are averaged over about 0.1 eV, so beside a steep edge they take in its tail.", "The rest of the states lies in shells that aren't named, such as most elements' outer s, or in no orbital, as between the atoms. Most metals' empty p shells aren't projected on, so their neighbours' counts and shares take in part of that weight.", "The d shell of Sc is wide enough to take in part of the neighbours' states, so its weight in the filled states and at the Fermi level can be too high.", "These states are calculated without spin–orbit coupling, which would split In 5p."], "values": {"filled_shells": {"Sc 3d": {"electrons_per_atom": 1.9, "centre_eV": -1.84, "lower_mark_eV": -4.6, "upper_mark_eV": -0.2}, "Cu 3d": {"electrons_per_atom": 9.7, "centre_eV": -3.46, "lower_mark_eV": -4.0, "upper_mark_eV": -2.8}, "In 5s": {"electrons_per_atom": 1.2, "centre_eV": -5.89, "lower_mark_eV": -7.7, "upper_mark_eV": -2.3}, "In 5p": {"electrons_per_atom": 2.8, "centre_eV": -2.46, "lower_mark_eV": -5.5, "upper_mark_eV": -0.5}}, "states_at_the_fermi_level_per_eV_per_atom": 0.69, "mean_states_per_eV_per_atom_in_ranges_from_the_fermi_level": {"−1.5 to 0 eV": 0.57, "−0.3 to 0 eV": 0.8, "0 to 0.3 eV": 0.54, "0 to 1.5 eV": 0.61}, "shares_at_the_fermi_level_percent": {"Sc 3d": 61, "In 5p": 11, "Cu 3d": 5, "In 5s": 1, "the rest": 21}, "states_at_the_fermi_level_per_eV_per_atom_of_its_element": {"Sc 3d": 1.05, "Cu 3d": 0.092, "In 5s": 0.029, "In 5p": 0.39}}, "structure": {"cell": {"a": 7.211, "c": 3.442}, "sites": [["Sc", "4g", 0.1681, 0.6681, 0], ["Cu", "4h", 0.3772, 0.8772, 0.5], ["In", "2b", 0, 0, 0.5]], "relaxed_in": "r²SCAN", "starting_structure": "a calculated one from the Materials Project"}, "ground_state": {"method": "r²SCAN", "program": "our DFT code", "energy_above_hull_meV_per_atom": 0, "magnetic_order": "none"}, "notes_on_the_results": {"notes": ["Within 1.5 eV of the Fermi level the density of states, per eV and atom and averaged over about 0.1 eV, is highest (0.99) at +0.95 eV. It stays above half of that from +0.48 to +1.43 eV. Within 1.5 eV of the Fermi level it is lowest (0.38) at +0.35 eV."]}, "run_times": {"this_property": ["Our DFT code, r²SCAN single point with density of states (10 atoms, 250 k-points, 1,539-point k-mesh for the density of states): 12 s on 16 vCPUs (AMD EPYC)."]}}